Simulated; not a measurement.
{"formula": "BaCaAs2", "space_group": "P-6m2", "property": "second-order optical susceptibility", "method": {"name": "r²SCAN perturbation theory to third order, for the electrons at low frequency with the ions held, on the structure from r²SCAN+rVV10", "program": "The DFT code, with our own scripts for the figures over directions", "known_error": "The error of these figures isn't known, since our tests against measurement counted no such run."}, "notes": ["The response has local fields but no excitons, and keeps r²SCAN's own gap, which is about 0.2 eV on its k-mesh, though a mesh can miss the band edges.", "A direction in square brackets is a lattice vector's."], "caution": "Some of these results are doubtful; see the notes after them.", "values": {"powder_d_pm_per_V": null, "largest_d_with_pump_and_harmonic_polarised_alike_pm_per_V": null}, "structure": {"cell": {"a": 4.751, "c": 6.362}, "sites": [["Ba", "1a", 0, 0, 0], ["Ca", "1d", "1/3", "2/3", 0.5], ["As", "2i", "2/3", "1/3", 0.3019]], "relaxed_in": "r²SCAN+rVV10", "starting_structure": "a calculated one from the Open Quantum Materials Database"}, "ground_state": {"method": "r²SCAN+rVV10", "program": "dft", "energy_above_hull_meV_per_atom": 2, "magnetic_order": "none"}, "notes_on_the_results": {"notes": ["This run failed a check, so its figures are only in these notes, as calculated, and aren't given as values. In r²SCAN+rVV10 the gap is only 0.19 eV, under our limit of 0.3 eV, below which a response of third order may be far off.", "d = χ⁽²⁾/2 in pm/V, with x along a and z along c: d₂₂ = −4.44, and symmetry gives the rest.", "Kurtz and Perry's root mean square over orientations, as for a powder, is 3.06 pm/V. With the pump and its harmonic polarised alike, d reaches 4.44 pm/V, along [1 −1 0].", "The electrons' refractive index at low frequency is 2.507 for light polarised across c and 3.094 along it. Miller's ratio, the powder's d over the cube of the mean susceptibility of 6.38, is 0.012 pm/V. The run bounds its own numerical error at 0.07 pm/V in an entry of d.", "The remaining notes are on the crystal's structure and ground state.", "In r²SCAN+rVV10, a gap as narrow as this crystal's is often half the real one, or less."]}, "run_times": {"this_property": ["r²SCAN DFPT Raman tensors and χ⁽²⁾ with their ground state (4 atoms, 100 k-points, 1,690-point k-mesh for the density and further k-points of its own for the field's response): 2.0 min on 16 vCPUs (AMD EPYC)."]}}